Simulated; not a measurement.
{"formula": "Hg3(AsO4)2", "space_group": "P2_1/c", "property": "electric field gradients and quadrupole couplings", "method": {"name": "r²SCAN", "program": "dft", "known_error": "These runs use's own PAW data, which differ from the ground state's."}, "notes": ["The gradients are for atoms at rest. Vzz is the tensor's principal value of largest size. A coupling is the size of eQVzz/h, for the isotope's tabulated quadrupole moment Q (Stone, IAEA, INDC(NDS)-0833, 2021). A site's number counts its element's sites in the structure's order.", "Spin–orbit coupling is left out, which can move the gradients at and beside Hg. In our tests it moved some heavy elements' by next to nothing, and Bi's in Bi₂Se₃ by over half.", "The remaining notes are on the crystal's structure and ground state.", "The gap in r²SCAN is typically 20 to 30% too narrow, by our tests."], "caution": "Some of these results are doubtful; see the notes after them.", "structure": {"cell": {"a": 10.15, "b": 11.781, "c": 6.548, "beta": 100.24}, "sites": [["Hg", "4e", 0.0475, 0.1208, 0.1667], ["Hg", "4e", 0.2989, 0.109, 0.6823], ["Hg", "4e", 0.337, 0.6657, 0.5856], ["As", "4e", 0.0979, 0.6314, 0.9105], ["As", "4e", 0.3957, 0.097, 0.2068], ["O", "4e", 0.0465, 0.2064, 0.5838], ["O", "4e", 0.0861, 0.5561, 0.6851], ["O", "4e", 0.1319, 0.5526, 0.1237], ["O", "4e", 0.2166, 0.728, 0.873], ["O", "4e", 0.2774, 0.0859, 0.9859], ["O", "4e", 0.2969, 0.1475, 0.3735], ["O", "4e", 0.45, 0.5383, 0.7681], ["O", "4e", 0.4798, 0.6857, 0.3105]], "relaxed_in": "r²SCAN", "starting_structure": "a measured one from the Crystallography Open Database"}, "values": {"sites": {"Hg1": {"Vzz_1e21_V_per_m2": -41.5, "asymmetry": 0.07, "Vzz_axis": "towards a neighbouring O", "isotope": "201Hg", "quadrupole_coupling_size_MHz": 388, "highest_NQR_line_MHz": 194}, "Hg2": {"Vzz_1e21_V_per_m2": -46.5, "asymmetry": 0.28, "Vzz_axis": "towards a neighbouring O", "isotope": "201Hg", "quadrupole_coupling_size_MHz": 436, "highest_NQR_line_MHz": 221}, "Hg3": {"Vzz_1e21_V_per_m2": -39.3, "asymmetry": 0.55, "Vzz_axis": "towards a neighbouring O", "isotope": "201Hg", "quadrupole_coupling_size_MHz": 368, "highest_NQR_line_MHz": 193}, "As1": {"Vzz_1e21_V_per_m2": -6.7, "asymmetry": 0.4, "isotope": "75As", "quadrupole_coupling_size_MHz": 50.4, "highest_NQR_line_MHz": 25.9}, "As2": {"Vzz_1e21_V_per_m2": -6.83, "asymmetry": 0.27, "isotope": "75As", "quadrupole_coupling_size_MHz": 51.3, "highest_NQR_line_MHz": 26.0}, "O1": {"Vzz_1e21_V_per_m2": 11.7, "asymmetry": 0.88, "isotope": "17O", "quadrupole_coupling_size_MHz": 7.25, "highest_NQR_line_MHz": 1.96}, "O2": {"Vzz_1e21_V_per_m2": 12.2, "asymmetry": 0.73, "isotope": "17O", "quadrupole_coupling_size_MHz": 7.53, "highest_NQR_line_MHz": 2.08}, "O3": {"Vzz_1e21_V_per_m2": 13.0, "asymmetry": 0.41, "isotope": "17O", "quadrupole_coupling_size_MHz": 8.07, "highest_NQR_line_MHz": 2.35}, "O4": {"Vzz_1e21_V_per_m2": 12.6, "asymmetry": 0.69, "isotope": "17O", "quadrupole_coupling_size_MHz": 7.78, "highest_NQR_line_MHz": 2.17}, "O5": {"Vzz_1e21_V_per_m2": 13.1, "asymmetry": 0.73, "isotope": "17O", "quadrupole_coupling_size_MHz": 8.1, "highest_NQR_line_MHz": 2.24}, "O6": {"Vzz_1e21_V_per_m2": 13.2, "asymmetry": 0.72, "isotope": "17O", "quadrupole_coupling_size_MHz": 8.15, "highest_NQR_line_MHz": 2.26}, "O7": {"Vzz_1e21_V_per_m2": 12.0, "asymmetry": 0.81, "isotope": "17O", "quadrupole_coupling_size_MHz": 7.42, "highest_NQR_line_MHz": 2.03}, "O8": {"Vzz_1e21_V_per_m2": 13.6, "asymmetry": 0.29, "isotope": "17O", "quadrupole_coupling_size_MHz": 8.41, "highest_NQR_line_MHz": 2.48}}}, "ground_state": {"method": "r²SCAN", "program": "dft", "energy_above_hull_meV_per_atom": 0, "magnetic_order": "none"}, "notes_on_the_results": {"notes": ["We haven't compared a gradient at Hg1, Hg2 and Hg3 with measurement, so the known error doesn't cover it.", "Where the asymmetry is near 1, Vzz's sign and axis say little."]}, "run_times": {"this_property": ["r²SCAN single point with electric field gradients (52 atoms, 60 k-points): 28 s on 16 vCPUs (Intel Xeon)."]}}